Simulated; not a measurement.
{"formula": "Sc5Al2Bi", "space_group": "I4/mcm", "property": "Bader charges", "method": {"name": "r²SCAN, with Bader's analysis of the density", "program": "our DFT code", "known_error": "In our tests on over 100 crystals, our DFT code's and VASP's mean charges of an element differed by 0.01 e in the median, and by about 0.3 e at most, in perchlorates, where our DFT code's match a calculation with all the electrons."}, "notes": ["Sites are numbered by element in the order of the structure's list, and are given only where an element's atoms differ by 0.05 e or more.", "A Bader charge is not an oxidation state: in a salt it's usually smaller, and in an alloy it also counts how the atoms share the space.", "Our own script averages the atoms' charges, and gives any maximum of the density on a bond between two like atoms of a non-metal or metalloid to those atoms.", "Electrons between the atoms, as in an electride, count as an atom's unless the density has a maximum there.", "The values leave out spin–orbit coupling."], "structure": {"cell": {"a": 7.714, "c": 12.04}, "sites": [["Sc", "4c", 0, 0, 0], ["Sc", "16l", 0.1544, 0.6544, 0.1461], ["Al", "8h", 0.3593, 0.8593, 0], ["Bi", "4a", 0, 0, 0.25]], "relaxed_in": "r²SCAN", "starting_structure": "a calculated one from the Alexandria database"}, "values": {"mean_charges_e": {"Sc": 1.2, "Al": -2.02, "Bi": -1.98}, "charges_of_unlike_sites_e": {"Sc1": 1.37, "Sc2": 1.16}, "mean_basin_volumes_Å3": {"Sc": 14.9, "Al": 32.2, "Bi": 40.4}}, "ground_state": {"method": "r²SCAN", "program": "our DFT code", "energy_above_hull_meV_per_atom": 26, "magnetic_order": "none"}, "run_times": {"this_property": ["Our DFT code, r²SCAN single point with Bader charges (16 atoms, 245 k-points): 43 s on 4 vCPUs (AMD EPYC)."]}}